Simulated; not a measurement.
{"formula": "Ag2Au8Zn3", "space_group": "Cmmm", "property": "orbital make-up of the electronic states", "method": {"name": "r²SCAN, with Löwdin's projections of the states", "program": "our DFT code", "known_error": "In our tests on 61 crystals, our DFT code and VASP agreed within 0.05 eV on a centre and 1 point on a share nine times in ten, but another choice of orbitals often changes a share by 10 to 60% of itself, and typically moves a centre by 0.1 eV, or by 0.3 for an early metal's d and 0.7 for a metal's p."}, "notes": ["Our DFT code projects the states on free atoms' orbitals, made orthogonal by Löwdin's method, and our own script averages over energy, so counts and shares are approximate.", "A shell's centre is the mean energy of the middle 80% of its filled states, over all its element's atoms, and its marks are the means around their 10% and 90% points. Its count includes its share of the bonds, so a formally empty shell has one too.", "In our tests against measurement (in arXiv:1505.05245 and arXiv:2007.11150), r²SCAN put the d states of Zn and Cd 1.6 to 3.2 eV too high.", "Energies are from the Fermi level, and states are counted down to −12 eV, or −17 for Zn 3d. A shell may have gaps between its marks, so its centre is a mean and needn't be a level. Weight in a distant band can pull a mark far out, and the centre too.", "Densities of states are of both spins, and are converged to about 5%, except beside narrow peaks and in dips. Those at the Fermi level are averaged over about 0.1 eV, so beside a steep edge they take in its tail.", "These states are calculated without spin–orbit coupling, which would split Au 5d."], "caution": "Some of these results are doubtful; see the notes after them.", "structure": {"cell": {"a": 7.189, "b": 14.621, "c": 4.471}, "sites": [["Ag", "4i", 0, 0.234, 0], ["Au", "4j", 0, 0.1188, 0.5], ["Au", "4j", 0, 0.3477, 0.5], ["Au", "8p", 0.2118, 0.397, 0], ["Zn", "2a", 0, 0, 0], ["Zn", "4h", 0.2886, 0, 0.5]], "relaxed_in": "r²SCAN", "starting_structure": "a calculated one from the Alexandria database"}, "values": {"filled_shells": {"Ag 4d": {"electrons_per_atom": 9.9, "centre_eV": -4.5, "lower_mark_eV": -6.0, "upper_mark_eV": -2.9}, "Au 5d": {"electrons_per_atom": 9.8, "centre_eV": -4.52, "lower_mark_eV": -6.4, "upper_mark_eV": -2.9}, "Zn 3d": {"electrons_per_atom": 10.0, "centre_eV": -7.81, "lower_mark_eV": -8.1, "upper_mark_eV": -6.6}}, "states_at_the_fermi_level_per_eV_per_atom": 0.26, "mean_states_per_eV_per_atom_in_ranges_from_the_fermi_level": {"−1.5 to 0 eV": 0.25, "−0.3 to 0 eV": 0.24, "0 to 0.3 eV": 0.28, "0 to 1.5 eV": 0.27}, "shares_at_the_fermi_level_percent": {"Au 5d": 16, "Ag 4d": 2, "the rest": 81}, "states_at_the_fermi_level_per_eV_per_atom_of_its_element": {"Ag 4d": 0.04, "Au 5d": 0.068, "Zn 3d": 0.005}}, "ground_state": {"method": "r²SCAN", "program": "our DFT code", "energy_above_hull_meV_per_atom": 89, "magnetic_order": "none"}, "notes_on_the_results": {"notes": ["Within 1.5 eV of the Fermi level the density of states, per eV and atom and averaged over about 0.1 eV, is highest (0.31) at +0.45 eV. Within 1.5 eV of the Fermi level it is lowest (0.22) at −1.15 eV.", "The rest of the states lies in shells that aren't named, such as most elements' outer s, or in no orbital, as between the atoms. At the Fermi level it is so large that the named shells are a poor description. Most metals' empty p shells aren't projected on, so their neighbours' counts and shares take in part of that weight.", "The remaining notes are on the crystal's structure and ground state.", "Started from a learned potential's guess instead, DFT relaxes the crystal into another form, with space group Cmmm and 18.57 Å³ per atom, which is 5 meV per atom lower, and which the energy above the hull doesn't count."]}, "run_times": {"this_property": ["Our DFT code, r²SCAN single point with density of states (13 atoms, 288 k-points, 1,500-point k-mesh for the density of states): 59 s on 16 vCPUs (Intel Xeon)."]}}